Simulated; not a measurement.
{"formula": "Rb2GeS3", "space_group": "C2/m", "property": "orbital make-up of the electronic states", "method": {"name": "r²SCAN+rVV10, with Löwdin's projections of the states", "program": "our DFT code", "known_error": "In our tests on 61 crystals, our DFT code and VASP agreed within 0.05 eV on a centre and 1 point on a share nine times in ten, but another choice of orbitals often changes a share by 10 to 60% of itself, and typically moves a centre by 0.1 eV, or by 0.3 for an early metal's d and 0.7 for a metal's p."}, "notes": ["Our DFT code projects the states on free atoms' orbitals, made orthogonal by Löwdin's method, and our own script averages over energy, so counts and shares are approximate.", "A shell's centre is the mean energy of the middle 80% of its filled states, over all its element's atoms, and its marks are the means around their 10% and 90% points. Its count includes its share of the bonds, so a formally empty shell has one too.", "Energies are from the valence-band top, and states are counted down to −17 eV. A shell may have gaps between its marks, so its centre is a mean and needn't be a level. Weight in a distant band can pull a mark far out, and the centre too.", "The shares of the highest filled and the lowest empty state are means over any states that are degenerate with them. Those within 0.3 eV can differ, since a flatter band nearby can outweigh that state.", "The rest of the states lies in shells that aren't named, such as most elements' outer s, or in no orbital, as between the atoms. Most metals' empty p shells aren't projected on, so their neighbours' counts and shares take in part of that weight.", "These states are calculated without spin–orbit coupling, which would split Rb 4p.", "The remaining notes are on the crystal's structure and ground state.", "The gap in r²SCAN+rVV10 is typically 20 to 30% too narrow, by our tests."], "caution": "The crystal's structure or ground state is in some doubt; see the notes after the results.", "structure": {"cell": {"a": 13.328, "b": 6.864, "c": 9.581, "beta": 124.89}, "sites": [["Rb", "4i", 0.082, 0, 0.3626], ["Rb", "4i", 0.3059, 0, 0.1844], ["Ge", "4i", 0.3804, 0, 0.8144], ["S", "4g", 0, 0.2552, 0], ["S", "4i", 0.2035, 0, 0.7739], ["S", "4i", 0.3873, 0, 0.5949]], "relaxed_in": "r²SCAN+rVV10", "starting_structure": "a measured one from the Crystallography Open Database"}, "values": {"filled_shells": {"Rb 4p": {"electrons_per_atom": 6.0, "centre_eV": -9.85, "lower_mark_eV": -10.0, "upper_mark_eV": -9.7}, "Ge 4s": {"electrons_per_atom": 1.2, "centre_eV": -9.51, "lower_mark_eV": -14.0, "upper_mark_eV": -6.0}, "Ge 4p": {"electrons_per_atom": 2.2, "centre_eV": null, "lower_mark_eV": null, "upper_mark_eV": -2.3}, "S 3p": {"electrons_per_atom": 4.9, "centre_eV": -1.4, "lower_mark_eV": -4.5, "upper_mark_eV": -0.2}}, "shares_within_0.3_eV_of_the_valence_band_top_percent": {"S 3p": 97, "the rest": 2}, "shares_within_0.3_eV_of_the_conduction_band_bottom_percent": {"S 3p": 42, "Ge 4s": 29, "Ge 4p": 10, "the rest": 19}, "shares_of_the_highest_filled_state_percent": {"S 3p": 99, "the rest": 1}, "shares_of_the_lowest_empty_state_percent": {"S 3p": 36, "Ge 4s": 28, "Ge 4p": 12, "the rest": 24}}, "ground_state": {"method": "r²SCAN+rVV10", "program": "our DFT code", "energy_above_hull_meV_per_atom": 0, "magnetic_order": "none"}, "notes_on_the_results": {"notes": ["Part of Ge 4p lies far down, among the s bands, which pull its lower mark down to −12.0 eV, and can pull its centre too, which comes out at −5.75 eV, so neither is given as a value.", "The highest energy at which Rb 4p holds most of the states is −9.61 eV, and the next band begins 2.60 eV above that.", "The remaining notes are on the crystal's structure and ground state.", "Learned potentials relaxed some other structures of this formula and put them higher, and DFT didn't calculate them, so one may still be lower."]}, "run_times": {"this_property": ["Our DFT code, r²SCAN+rVV10 single point with density of states (12 atoms, 5×5×5 k-mesh, 10×10×10 k-mesh for the density of states): 50 s on 16 vCPUs (AMD EPYC)."]}}